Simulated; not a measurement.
{"formula": "PbB4S7", "space_group": "Pmn2_1", "property": "relaxed structure and formation energy", "method": {"name": "r²SCAN", "program": "dft", "known_error": "On compounds other than oxides and halides in our tests, it missed measured formation enthalpies by 0.06 eV per atom and volumes by 1.6% on average. Its competing phases and elements may have used any of our builds. Put on one zero, their energies agreed within 0.13 meV per atom in nine of ten, but about one magnetic run in fifty ended in another state."}, "notes": ["A learned potential took the relaxation's first steps, and DFT finished it. No distortion of lower symmetry was looked for, except any that an order of spins or orbitals brings, so the crystal may be unstable against one.", "The values with spin–orbit coupling rest on a further run, with no atom moved. All the others leave it out. In our tests on four compounds of Pb, formation energies lay 0.12 eV per atom below measured enthalpies on average without the coupling, and 0.03 below with it.", "The hull is built from a list of measured and predicted phases of these elements, in the same method. Most of those were relaxed by a learned potential and then loosely by DFT, which in a few left the potential's cell as it was.", "Without spin–orbit coupling, which lowers free atoms of Tl, Pb, Bi and Po, the cohesive energy is too high.", "A label such as B1 counts that element's sites, in the structure's order.", "The formation energy is relative to fcc Pb, α-rhombohedral B and orthorhombic S₈.", "Our list of phases has no other structure of this formula, so none was compared.", "The gap in r²SCAN is typically 20 to 30% too narrow, by our tests.", "With spin–orbit coupling a gap in r²SCAN is usually too narrow, so it needn't be nearer the real one than the gap without."], "structure": {"cell": {"a": 13.362, "b": 5.517, "c": 5.32}, "sites": [["Pb", "2a", 0, 0.1361, 0], ["B", "4b", 0.1247, 0.665, 0.3138], ["B", "4b", 0.2479, 0.173, 0.3343], ["S", "2a", 0, 0.8135, 0.4272], ["S", "4b", 0.1272, 0.3348, 0.4189], ["S", "4b", 0.1286, 0.707, 0.9559], ["S", "4b", 0.2383, 0.8399, 0.4574]], "relaxed_in": "r²SCAN", "before_relaxation": {"source": "a calculated one from the Alexandria database", "space_group": "Pmn2_1", "cell": {"a": 13.411, "b": 5.538, "c": 5.335}, "sites": [["Pb", "2a", 0, 0.1376, 0], ["B", "4b", 0.1248, 0.6658, 0.3139], ["B", "4b", 0.2478, 0.1725, 0.3343], ["S", "2a", 0, 0.8127, 0.4275], ["S", "4b", 0.1274, 0.3355, 0.4182], ["S", "4b", 0.1287, 0.7083, 0.9562], ["S", "4b", 0.2383, 0.8402, 0.4575]]}}, "values": {"formation_energy_eV_per_atom": -0.525, "energy_above_hull_meV_per_atom": 14, "cohesive_energy_eV_per_atom": 4.55, "band_gap_eV": 2.8, "gap_is_direct": false, "least_direct_gap_eV": 2.9, "density_g_per_cm3": 4.02, "volume_Å3_per_atom": 16.34, "magnetic_order": "none", "formation_energy_with_spin_orbit_eV_per_atom": -0.504, "band_gap_with_spin_orbit_eV": 2.38, "least_direct_gap_with_spin_orbit_eV": 2.61, "dimensions_of_bonding": 3, "is_polar": true, "nearest_neighbours_Å": {"B–S": 1.89, "Pb–S": 2.89}, "neighbours": {"Pb": "5 S (1 at 2.89, 2 at 2.93 and 2 at 3.01 Å) [5 more S at 3.51 to 3.60 Å]", "B1 and B2": "4 S at 1.89 to 2.01 Å", "S1, S2 and S3": "2 B at 1.89 to 1.95 Å (113 to 117° apart) and 1 Pb at 2.89 to 3.01 Å", "S4": "3 B (1 at 1.95, 1 at 1.96 and 1 at 2.01 Å)"}, "lowest_mixture_of_other_formulas": [{"formula": "B2S3", "space_group": "Cm", "share_of_atoms": 0.625, "formation_energy_eV_per_atom": -0.5, "structure_is_from": "our own calculations"}, {"formula": "Pb2B2S5", "space_group": "P4_12_12", "share_of_atoms": 0.375, "formation_energy_eV_per_atom": -0.604, "structure_is_from": "the Materials Project"}], "energy_above_that_mixture_meV_per_atom": 14}, "notes_on_the_results": {"notes": ["Through its 5 S, Pb shares edges with 2 B, and corners with 6 B. Through its 4 S, B1 shares an edge with 1 Pb, and corners with 1 Pb and 5 B (B–S–B 113 to 117°). Through its 4 S, B2 shares corners with 2 Pb and 6 B (B–S–B 111 to 116°).", "The relaxed crystal is itself among the listed phases, one from Alexandria.", "No moments survive from a start with parallel spins.", "The band gap is indirect, from the zone-boundary point k = (0, 0.5, 0) to the zone-boundary point k = (0.5, 0.5, 0.5). The least direct gap lies at the zone-boundary point k = (0, 0.5, 0). Here k is in the reciprocal axes of the conventional cell."]}, "run_times": {"relaxation_and_ground_state": ["The learned potential PET-MAD, first guess at the structure, which DFT may not use (24 atoms): 11 s on 4 vCPUs (AMD EPYC).", "r²SCAN single point, 2 runs (24 atoms): 17 s (18 k-points) and 33 s (24 k-points, spin-polarised) on 4 vCPUs (Intel Xeon).", "r²SCAN single point (24 atoms, 100 k-points): 14 s on 16 vCPUs (Intel Xeon).", "r²SCAN relaxation (24 atoms, 24 k-points, 5 steps): 7 s on 16 vCPUs (AMD EPYC).", "r²SCAN single point with band energies (24 atoms, 24 k-points, bands at 40 k-points): 14 s on 16 vCPUs (Intel Xeon).", "r²SCAN single point with band energies (24 atoms, 24 k-points, bands at 8 k-points): 19 s on 4 vCPUs (Intel Xeon).", "r²SCAN+SOC single point with band energies, 2 runs (24 atoms, 18 k-points): 41 s (with a search for the band edges over many further k-points) and 46 s (bands at 10 k-points) on 16 vCPUs (Intel Xeon).", "Together these used 38 vCPU-minutes."]}}